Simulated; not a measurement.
{"formula": "Sc4RhGa3", "space_group": "Pmm2", "property": "relaxed structure and formation energy", "method": {"name": "r²SCAN", "program": "dft", "known_error": "On alloys and other crystals with few anions or none in our tests, it missed measured formation enthalpies by 0.05 eV per atom and volumes by 1.5% on average. Its competing phases and elements may have used any of our builds. Put on one zero, their energies agreed within 0.13 meV per atom in nine of ten, but about one magnetic run in fifty ended in another state."}, "notes": ["A learned potential took the relaxation's first steps, and DFT finished it. No distortion of lower symmetry was looked for, except any that an order of spins or orbitals brings, so the crystal may be unstable against one.", "The hull is built from a list of measured and predicted phases of these elements, in the same method. Most of those were relaxed by a learned potential and then loosely by DFT, which in a few left the potential's cell as it was.", "In our tests the cohesive energies of 22 transition metals missed by 0.4 eV per atom on average, and a compound carries its elements' errors in proportion.", "The states at the Fermi level are averaged over about 0.1 eV.", "A label such as Sc1 counts that element's sites, in the structure's order.", "The formation energy is relative to hcp Sc (ferromagnetic in r²SCAN, unlike the real metal; the moments lower that metal by about 40 meV per Sc atom), fcc Rh and α-Ga."], "values": {"formation_energy_eV_per_atom": -0.732, "energy_above_hull_meV_per_atom": 49, "cohesive_energy_eV_per_atom": 4.49, "band_gap_eV": 0.0, "states_at_fermi_level_per_eV_per_atom": 0.61, "unenhanced_sommerfeld_coefficient_mJ_per_K2_per_mol_of_atoms": 1.45, "density_g_per_cm3": 5.37, "volume_Å3_per_atom": 19.01, "magnetic_order": "none", "dimensions_of_bonding": 3, "is_polar": true, "nearest_neighbours_Å": {"Ga–Ga": 2.63, "Sc–Rh": 2.66, "Rh–Ga": 2.69, "Sc–Ga": 2.77}, "neighbours": {"Sc1": "1 Rh at 2.66 Å, 6 Ga (4 at 2.88 and 2 at 3.04 Å) and 6 Sc (4 at 3.40 and 2 at 3.46 Å)", "Sc2": "7 Ga (1 at 2.77, 4 at 2.85 and 2 at 2.96 Å) and 6 Sc (2 at 3.46 and 4 at 3.51 Å)", "Sc3": "5 Ga (4 at 2.78 and 1 at 3.03 Å), 2 Rh at 2.83 Å and 8 Sc (2 at 3.46, 4 at 3.51 and 2 at 3.56 Å)", "Sc4": "4 Rh at 2.80 Å, 3 Ga (2 at 2.88 and 1 at 2.95 Å) and 8 Sc (4 at 3.40, 2 at 3.46 and 2 at 3.56 Å)", "Rh": "7 Sc (1 at 2.66, 4 at 2.80 and 2 at 2.83 Å) and 2 Ga at 2.69 Å", "Ga1": "2 Rh at 2.69 Å and 7 Sc (1 at 2.77, 4 at 2.78 and 2 at 2.88 Å)", "Ga2 and Ga3": "2 Ga at 2.63 Å and 7 Sc at 2.85 to 3.04 Å"}, "shortest_distances_of_other_pairs_Å": {"Rh–Rh": 3.46}, "lowest_mixture_of_other_formulas": [{"formula": "ScGa", "space_group": "Cmcm", "share_of_atoms": 0.75, "formation_energy_eV_per_atom": -0.683, "structure_is_from": "the Materials Project"}, {"formula": "ScRh", "space_group": "Pm-3m", "share_of_atoms": 0.25, "formation_energy_eV_per_atom": -1.075, "structure_is_from": "the Materials Project"}], "energy_above_that_mixture_meV_per_atom": 49}, "structure": {"cell": {"a": 3.463, "b": 4.212, "c": 10.426}, "sites": [["Sc", "1a", 0, 0, 0], ["Sc", "1b", 0, 0.5, 0.318], ["Sc", "1c", 0.5, 0, 0.5297], ["Sc", "1d", 0.5, 0.5, 0.8052], ["Rh", "1a", 0, 0, 0.7449], ["Ga", "1b", 0, 0.5, 0.5842], ["Ga", "1c", 0.5, 0, 0.2394], ["Ga", "1d", 0.5, 0.5, 0.0879]], "relaxed_in": "r²SCAN", "before_relaxation": {"source": "a calculated one from the Alexandria database", "space_group": "Pmm2", "cell": {"a": 3.465, "b": 4.255, "c": 10.453}, "sites": [["Sc", "1a", 0, 0, 0], ["Sc", "1b", 0, 0.5, 0.3204], ["Sc", "1c", 0.5, 0, 0.5298], ["Sc", "1d", 0.5, 0.5, 0.8072], ["Rh", "1a", 0, 0, 0.7456], ["Ga", "1b", 0, 0.5, 0.5857], ["Ga", "1c", 0.5, 0, 0.2416], ["Ga", "1d", 0.5, 0.5, 0.0884]]}}, "notes_on_the_results": {"notes": ["Another structure of this formula, one from Alexandria in space group P4/mmm, lies 17 meV per atom below the crystal. That structure has a formation energy of −0.749 eV per atom and 18.1 Å³ per atom, and is listed with 8 atoms in its primitive cell. On its own mesh of k-points, that structure's gap is zero in r²SCAN.", "No lower state came from starting with parallel or opposed spins."]}, "run_times": {"relaxation_and_ground_state": ["The learned potential PET-MAD, first guess at the structure, which DFT may not use (8 atoms): 12 s on 4 vCPUs (AMD EPYC).", "r²SCAN single point, 10 runs (8 atoms): from 8 s (200 k-points, light settings) to 36 s (210 k-points, spin-polarised, light settings) on 4 vCPUs, summing to 3.8 min.", "r²SCAN single point, 2 runs (16 atoms, 100 k-points, spin-polarised, light settings): 22 to 24 s each on 16 vCPUs (AMD EPYC).", "r²SCAN relaxation, 2 runs (8 atoms): 12 s (560 k-points, 4 steps) and 14 s (252 k-points, 6 steps) on 16 vCPUs (AMD EPYC).", "r²SCAN single point with band energies (8 atoms, 294 k-points, bands at 270 k-points): 12 s on 16 vCPUs (AMD EPYC).", "Together these used 39 vCPU-minutes."]}}